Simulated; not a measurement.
{"formula": "CrPt4CuGa2", "space_group": "P4/mmm", "property": "magnetic moments under pressure", "method": {"name": "r²SCAN, from cells of slightly less and more volume with the shape and atoms relaxed, at 0 K", "program": "dft", "known_error": "In our tests of r²SCAN on three strongly magnetic metals, the net moment's fall with pressure was within 12% of the measured one in two of them, but three times too small in YFe₂, and in 29 crystals whose d ln m/d ln V was 1 or more, another meta-GGA found no magnetic order in half, and typically differed by a factor of two in the rest."}, "notes": ["The values leave out spin–orbit coupling.", "The remaining notes are on the crystal's structure and ground state.", "r²SCAN puts the magnetic metals Cr, Fe and Co too low in energy beside many of their compounds, so one that has been made can seem unstable, most of all where that element is among its competing phases.", "r²SCAN can give a metal moments that are too large, or that the real one lacks, and can choose the wrong order."], "caution": "The crystal's structure or ground state is in some doubt; see the notes after the results.", "values": {"log_moment_slope_with_log_volume": 0.46, "hydrostatic_bulk_modulus_GPa": 204}, "structure": {"cell": {"a": 3.99, "c": 7.19}, "sites": [["Cr", "1a", 0, 0, 0], ["Pt", "4i", 0, 0.5, 0.2534], ["Cu", "1d", 0.5, 0.5, 0.5], ["Ga", "1b", 0, 0, 0.5], ["Ga", "1c", 0.5, 0.5, 0]], "relaxed_in": "r²SCAN", "starting_structure": "a calculated one from the Open Quantum Materials Database"}, "ground_state": {"method": "r²SCAN", "program": "dft", "energy_above_hull_meV_per_atom": 33, "magnetic_order": "antiferromagnetic"}, "notes_on_the_results": {"notes": ["With 2% less and more volume (steps of 0.02 in ln V), and the shape and atoms relaxed, in the same magnetic order, the pressure changes by +4.29 and −3.87 GPa, which is a bulk modulus of 204 GPa. Each 1% of volume changes a by 0.33% and c by 0.33%.", "The integral of the spin density's size, which is 0.52 μB per atom, changes by −0.92% when squeezed and by +0.91% when stretched, so d ln m/d ln V is 0.46.", "The remaining notes are on the crystal's structure and ground state.", "In its magnetic order, a distortion strains the crystal by up to 0.2%, which is averaged out in the structure that is given."]}, "run_times": {"this_property": ["r²SCAN relaxation in a fixed cell, 8 runs (16 atoms, 400 k-points, spin-polarised): from 34 s (2 steps) to 2.2 min (3 steps) on 16 vCPUs, summing to 9.7 min."]}}